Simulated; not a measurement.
{"formula": "Rb2Na2TeSe", "space_group": "P4mm", "property": "spin–orbit splittings at the band edges", "method": {"name": "r²SCAN with spin–orbit coupling", "program": "dft", "known_error": "In our tests on 11 semiconductors with no atom heavier than tellurium, r²SCAN's split-off energies were typically 5% under the measured ones (in Carrier and Wei, arXiv:cond-mat/0403409), while its gaps are usually too narrow, and its spin splittings have had only one test against measurement (Sakano et al., arXiv:1205.3005)."}, "notes": ["The bands, and so the gap, were made self-consistent with spin–orbit coupling, with no atom moved.", "The remaining notes are on the crystal's structure and ground state.", "The gap in r²SCAN+rVV10 is typically 20 to 30% too narrow, by our tests.", "With spin–orbit coupling a gap in r²SCAN+rVV10 is usually too narrow, so it needn't be nearer the real one than the gap without."], "values": {"r²SCAN_gap_without_the_coupling_eV": 2.52, "r²SCAN_gap_with_the_coupling_eV": 2.31, "valence_top_at": "Z", "conduction_bottom_at": "Γ", "valence_spin_splitting_meV": 0, "valence_spin_splitting_coefficient_α_eV_Å": "under 0.05", "conduction_spin_splitting_meV": 0, "conduction_spin_splitting_coefficient_α_eV_Å": "under 0.05"}, "structure": {"cell": {"a": 4.987, "c": 8.071}, "sites": [["Rb", "1a", 0, 0, 0], ["Rb", "1b", 0.5, 0.5, 0.3035], ["Na", "2c", 0.5, 0, 0.6736], ["Te", "1a", 0, 0, 0.4481], ["Se", "1b", 0.5, 0.5, 0.8704]], "relaxed_in": "r²SCAN+rVV10", "starting_structure": "a calculated one from the Open Quantum Materials Database"}, "ground_state": {"method": "r²SCAN+rVV10", "program": "dft", "energy_above_hull_meV_per_atom": 11, "magnetic_order": "none"}, "notes_on_the_results": {"notes": ["Without the coupling, neither edge is a threefold level that lies clear of the other bands, so no split-off energy is given.", "Spins at the valence edge: the band's two branches lie within 1 meV of each other. Near Z they have no splitting that is linear in k, or one with a coefficient under 0.05 eV Å.", "Spins at the conduction edge: the band's two branches lie within 1 meV of each other. Near Γ they have no splitting that is linear in k, or one with a coefficient under 0.05 eV Å. The fit gives about 0.024, which is too small to be resolved here."]}, "run_times": {"this_property": ["r²SCAN single point, 2 runs (6 atoms): 14 s (192 k-points) and 17 s (75 k-points) on 4 vCPUs (Intel Xeon).", "r²SCAN single point with band energies, 2 runs (6 atoms, 75 k-points): 10 s (bands at 11 k-points) and 23 s (bands at 59 k-points) on 4 vCPUs (Intel Xeon).", "r²SCAN+SOC single point with band energies (6 atoms, 75 k-points, with a search for the band edges over many further k-points): 20 s on 16 vCPUs (Intel Xeon).", "Together these used 9.6 vCPU-minutes."]}}